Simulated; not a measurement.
{"step": "C2H4* → 2 CH2*", "face": "θ-CuAl₂(001)", "about": "Part of a network of reactions for the thermal atomic layer deposition of CuAl2 on itself. The slab was cut from the crystal at rev-vdW-DF2's lattice (a = 6.044, c = 4.870 Å), and is 7.1 Å thick, with its lowest 55% of atoms held and Al outermost. In rev-vdW-DF2 it had the lowest surface energy of 29 endings of 9 low-index faces that aren't polar, each in its smallest cell, at chemical potentials midway between those of the film's equilibria with its two neighbouring solids. In rev-vdW-DF2's tests of this slab with Cl, CO and an adatom, a finer k-mesh than the energies' moved an energy of adsorption by up to 0.07 eV (5.8%), a wider cell (where the site was the same) by 0.02 eV (1.8%), and more held layers by 0.10 eV (8.0%), where the percentages are of those energies' mean size. The film is taken to be this form of the crystal, though it may grow in another, or be amorphous.", "method": "Plane-wave PAW DFT in our DFT code. rev-vdW-DF2 made the structures and vibrations, from starts that learned potentials proposed, and r²SCAN+rVV10, optB88-vdW and RPBE are single points on those structures. optB88-vdW is close kin to rev-vdW-DF2, so their agreement shows little, and RPBE has no dispersion, so it binds large fragments too weakly. A star marks what is adsorbed. Each fragment is alone in its cell on a clean face, where a film that grows is crowded and rough. Energies are electronic, with no zero-point energy unless they say so. The slab is Al64Cu24, with its lowest 48 atoms held, in a cell of 1.46 nm² by 22.5 Å, with a dipole correction. Its k-mesh is 3×3 for structures and 3×3 for energies, which are extrapolated from a Gaussian smearing of 0.2 eV. Each energy had a search for lower electronic states. rev-vdW-DF2's also tested for a magnet, and the other methods have spin only where it found one. Wavenumbers are with the slab held still, so by the reduced mass the stretch of a bond to one of its atoms is too low, by up to about half where that atom is much the lighter. Reactants and products are each at their lowest found, and apart, from runs that aren't among those timed here. Free molecules and solids were relaxed in rev-vdW-DF2 too, in cells and meshes of their own, and each method has one cutoff for them and the slab. Atoms count as bonded within 1.22 times the sum of their covalent radii plus 0.1 Å, and hollows of different stacking aren't told apart.", "search": "The learned potential PET-MAD began 18 scans and 40 guesses with the bonds half made, and refined the lowest, which it also tried at 24 other places. Another learned potential climbed from 32 copies of the lowest tops. DFT tried 4 of the lowest paths, and a lower one may exist. Moves between sites and conformers are taken to be faster than the step. One calculator jumped between all these structures, which is the likely cause of any warning on its trajectory's energy.", "known_errors": ["Against 15 barriers of small molecules on Ru, Rh, Ir and NiAl, derived from measurements (three are those of functionals that match molecular beams, one of them RPBE), the mean absolute error was 0.41 eV (46% of the mean size) in rev-vdW-DF2, 0.50 (55%) in r²SCAN+rVV10, 0.35 (39%) in optB88-vdW and 0.16 (18%) in RPBE. On average rev-vdW-DF2 put the 7 from the gas 0.56 eV (77%) too low, the 5 splittings on the surface 0.29 eV (31%) too low and the 3 recombinations 0.28 eV (22%) too high. In rev-vdW-DF2, 29 differences between them of over 0.2 eV (0.87 on average) were 58% off, and 86% had the right sign. So rev-vdW-DF2 missed our pass mark (0.2 eV and 25%, with differences under 50% off and 85% right in sign). RPBE met it. Trends between faces are barely tested. No measured case had a halogen, a precursor or a large ligand, or was on Mo or a silicide.", "A random 162 steps were searched again on PET-MAD alone, about three times as hard and from another seed. In rev-vdW-DF2 its top was over 0.1 eV lower (about 14% of a typical barrier) in 24, and that much higher in 11. Only 10 of the lower ones were converged saddles that lead to the products, and those were at most 0.5 eV lower.", "As a test of the program alone, VASP made r²SCAN+rVV10 single points on the same structures for 1099 steps of smaller fragments without spin. Its barriers differed from our DFT code's by a mean 0.004 eV (0.6% of their mean size), and by at most 0.03."], "outcome": "The top is a saddle that was converged on DFT's forces, with a negative curvature along its mode. DFT relaxations from its two sides gave the structures before and after it. Those could stop at 0.05 eV/Å, so either may be a shelf and no true minimum.", "top_above_the_reactants_eV": {"rev-vdW-DF2": 1.71, "r²SCAN+rVV10": 1.89, "optB88-vdW": 1.67, "RPBE": 1.8, "range": "0.22 eV, 12% of their mean size (0.22 eV without RPBE)"}, "top_above_the_free_molecule_eV": {"rev-vdW-DF2": 0.52, "r²SCAN+rVV10": 0.45, "optB88-vdW": 0.43, "RPBE": 1.12, "range": "0.69 eV, 110% of their mean size (0.09 eV without RPBE)", "signs": "agree"}, "reaction_energy_eV": {"rev-vdW-DF2": -0.65, "r²SCAN+rVV10": -0.85, "optB88-vdW": -0.69, "RPBE": -0.61, "range": "0.24 eV, 34% of their mean size (0.20 eV without RPBE)", "signs": "agree"}, "rates": {"about": "By transition-state theory, at kT/h over the highest in free energy of the top and the two sides, with no tunnelling, diffusion or count of equivalent paths. Where two fragments meet, a constant is per site, and is to be multiplied by both coverages. The adsorbate's atoms vibrate harmonically on a rigid slab, with imaginary modes and those under 50 cm⁻¹ raised to that, which understates the entropy of what is loosely bound.", "°C": [200, 300, 400], "forward": {"rev-vdW-DF2_zero_point_change_to_the_top_eV": -0.09, "rev-vdW-DF2_prefactor_over_the_top_at_300_°C_per_s": "8.4e+12", "log10_rate_constant_per_s": {"rev-vdW-DF2": [-4.4, -1.3, 0.9], "r²SCAN+rVV10": [-6.3, -2.9, -0.4], "optB88-vdW": [-3.9, -0.9, 1.2], "RPBE": [-5.4, -2.1, 0.2], "range": [2.4, 2.0, 1.6], "range_without_RPBE": [2.4, 2.0, 1.6]}}, "backward": {"rev-vdW-DF2_zero_point_change_to_the_top_eV": 0.0, "rev-vdW-DF2_prefactor_over_the_top_at_300_°C_per_s": "1.3e+13", "log10_rate_constant_per_s": {"rev-vdW-DF2": [-12.1, -7.7, -4.6], "r²SCAN+rVV10": [-16.1, -11.0, -7.4], "optB88-vdW": [-12.1, -7.6, -4.5], "RPBE": [-12.6, -8.1, -4.9], "range": [4.0, 3.4, 2.9], "range_without_RPBE": [4.0, 3.4, 2.9]}}, "from_the_gas": {"about": "Of an ideal gas that is trapped at every collision, and then either leaves or takes this step, on 15 sites a nm².", "collisions_per_site_and_s_at_10_Pa": [15000.0, 14000.0, 13000.0], "log10_chance_per_collision": {"rev-vdW-DF2": [-8.9, -7.9, -7.2], "r²SCAN+rVV10": [-8.1, -7.3, -6.6], "optB88-vdW": [-8.0, -7.1, -6.5], "RPBE": [-15.2, -13.1, -11.6], "range": [7.2, 6.0, 5.1], "range_without_RPBE": [0.9, 0.8, 0.7]}}}, "in_rev-vdW-DF2": {"apart": {"C2H4*": "C to 1 Al (×2)", "CH2*": "C to 2 Al"}, "along_the_path": {"before": {"eV_against_the_top_on_the_structures_mesh": -1.73, "parting_C1–C4_Å": 1.54, "bonded": "C to 1 Al (×2)"}, "top": {"eV_against_the_top_on_the_structures_mesh": 0.0, "parting_C1–C4_Å": 2.15, "bonded": "C to 2 Al (×2)"}, "after": {"eV_against_the_top_on_the_structures_mesh": -2.36, "parting_C1–C4_Å": 4.43, "bonded": "C to 2 Al (×2)"}}, "at_the_top": {"bonds_to_the_slab_Å": {"C1–Al(s)": [2.07, 2.13], "C4–Al(s)": [2.06, 2.06]}, "own_bonds_Å": {"C1–H2": 1.1, "C1–H3": 1.1, "C4–H5": 1.1, "C4–H6": 1.1}, "bader_charge_e": -1.93, "bader_charges_e": {"C1": -0.95, "H2": 0.03, "H3": 0.03, "C4": -1.09, "H5": 0.03, "H6": 0.03}, "work_function_eV": {"clean": 4.06, "with_it": 3.92}, "largest_move_of_a_slab_atom_Å": 1.06, "wavenumbers_cm-1": "431i 143 164 283 437 443 550 555 798 840 870 914 1304 1325 2956 2972 3034 3051", "structure_Å": "C1 0.00 0.00 1.95; H2 0.42 -0.88 2.45; H3 -0.39 0.72 2.68; C4 -1.84 -1.04 1.57; H5 -2.51 -0.42 2.19; H6 -1.48 -1.90 2.14; Al(s) 1.65 0.64 0.76; Al(s) -0.86 -0.02 0.07; Al(s) -2.88 -1.98 0.06"}}, "notes": ["No barrier was sought between the gas and its adsorbed state."], "notes_on_the_results": {"doubts": ["The top moves an atom of the slab by 1.06 Å, so it doesn't simply lie on the face as that was cut."]}, "run_times": ["a search for a fragment's poses with the learned potential PET-MAD (94 atoms): 179 s on 16 vCPUs (AMD EPYC).", "a search for a step's saddles with the learned potential PET-MAD (94 atoms): 1,988 s on 16 vCPUs (AMD EPYC).", "rev-vdW-DF2 search for a saddle and its ends in our DFT code, with the learned potential PET-MAD choosing the steps, 2 runs (94 atoms): 1,434 to 2,202 s each on 16 vCPUs (AMD EPYC).", "rev-vdW-DF2 relaxation of a slab in our DFT code (88 atoms): 45 s on 16 vCPUs (AMD EPYC).", "rev-vdW-DF2 single point on a slab in our DFT code, with a search for lower electronic states, 3 runs (88 to 94 atoms): 23 to 401 s each on 16 vCPUs (AMD EPYC).", "r²SCAN+rVV10 single point on a slab in our DFT code, with a search for lower electronic states, 2 runs (88 to 94 atoms): 96 to 167 s each on 16 vCPUs (AMD EPYC).", "optB88-vdW single point on a slab in our DFT code, with a search for lower electronic states, 2 runs (88 to 94 atoms): 29 to 71 s each on 16 vCPUs (AMD EPYC).", "RPBE single point on a slab in our DFT code, with a search for lower electronic states, 2 runs (88 to 94 atoms): 28 to 39 s each on 16 vCPUs (AMD EPYC).", "searches for saddles and their ends with a learned potential, and not DFT (94 atoms): 19 s on one shared H100.", "rev-vdW-DF2 force constants of an adsorbate by finite differences in our DFT code (94 atoms): 1,267 s on 16 vCPUs (AMD EPYC)."]}